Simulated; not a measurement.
{"formula": "Mg2ZnO3", "space_group": "P-3m1", "property": "point defect", "of": {"defect": "Li on Zn's site"}, "method": {"name": "r²SCAN supercell at one k-point, searched from several starting structures in PBEsol, corrected for its size, and set against HSE06's band edges", "program": "VASP 6.6.1, with our DFT code for the band edges and the permittivity, and pydefect 0.10.1 for the correction", "known_error": "Twenty-four acceptors' levels were 0.26 eV from measured ones on average, and mostly too deep, and localised holes were up to 0.8 eV too deep; formation energies were 0.5 eV off for Schottky and Frenkel pairs, nearly all in halides, and a like calculation of neutral oxygen vacancies was 0.8 eV off."}, "notes": ["Charges from +1 to −1 were calculated, in a supercell of 96 atoms whose images lie 10.4 Å apart. There, at one mean-value k-point, away from Γ, VASP relaxed nine defect structures with PBEsol, and then, with r²SCAN, the best at each charge that the defect held. A relaxation stops, often at its first step in the second functional, once it is predicted to gain under 4 meV more in the first or 8 meV in the second, and that gain is counted. One that runs out of steps may have up to 50 meV left. The size correction (after Kumagai and Oba) uses a static permittivity of 12.3 to 14.2 by axis.", "The remaining notes are on the crystal's structure and ground state.", "The gap in r²SCAN is typically 20 to 30% too narrow, by our tests."], "caution": "Some of these results are doubtful; see the notes after them.", "structure": {"cell": {"a": 2.991, "c": 7.307}, "sites": [["Mg", "2d", "1/3", "2/3", 0.3341], ["Zn", "1a", 0, 0, 0], ["O", "1b", 0, 0, 0.5], ["O", "2d", "1/3", "2/3", 0.8283]], "relaxed_in": "r²SCAN", "starting_structure": "a calculated one from the Materials Project"}, "values": {"host_band_gap_eV": 4.97, "stable_charges": [0, -1], "further_charges_may_be_stable": true, "transition_levels": [{"charges": "0/-1", "above_valence_band_eV": 0.83, "below_conduction_band_eV": 4.14, "kind": "hole localised at the defect"}], "formation_energy_with_fermi_level_at_valence_band_top_eV": {"+1": 1.75, "0": 0.99, "-1": 1.82}, "formation_energy_with_fermi_level_in_mid_gap_eV": -0.66, "growth_for_these_energies": {"favours_the_defect": "most", "chemical_potentials_from_elements_at_0_K_eV": {"Li": -2.47, "Zn": -2.17}, "in_equilibrium_with": ["the phases into which the crystal would decompose, in its place", "O₂ gas at 1000 K and 1 bar", "solid ZnO from the Materials Project", "solid Li₁₀Zn₄O₉ from the Materials Project"]}, "unpaired_electrons": {"0": 1, "-1": 0}}, "ground_state": {"method": "r²SCAN", "program": "our DFT code", "energy_above_hull_meV_per_atom": 34, "magnetic_order": "none"}, "notes_on_the_results": {"notes": ["Aligned by the mean electrostatic potential, HSE06's valence-band top lies 0.92 eV below r²SCAN's, and its conduction-band bottom 0.17 eV above r²SCAN's, whose gap is 3.88 eV with the supercell's settings. Unless it is said below, a deep level stays put while those edges move, so its depth changes by that edge's shift.", "At the level (0/−1) the hole is localised on and around one Zn (one with 6 O neighbours). Its energy is taken from the orbital that it empties, in the distorted cell with that orbital filled, since r²SCAN would spread it out, and moves with the valence-band top from r²SCAN to HSE06. In our tests holes that spread this far over their neighbours came out 0.2 to 0.3 eV too deep in a cell of the usual size. It isn't known whether the defect can turn positive, since no starting structure put a second hole into the first one's distortion.", "At a charge of −1, it has 6 O at 2.17 Å, where Zn had 6 O at 2.13 Å. At a charge of 0 the defect has the localised hole. 35% of its orbital is on one Zn, with 56% in all on four O nearby. The Zn's 6 bonds to O, of 2.10 to 2.18 Å, change by between −0.14 and +0.02 Å.", "At a charge of +1 it or the atoms near it can rearrange, but the best such structure that was found misses being stable by 0.76 eV where it comes nearest: it has 6 O at 1.91 to 2.27 Å, where Zn had 6 O at 2.13 Å, and lies 0.3 Å off the site, and 2 O atoms have moved 0.7 Å towards the defect's site, and two O have formed a bond of 1.58 Å.", "These energies put the crystal 34 meV per atom above its competing phases of other formulas, so it is taken as level with them, which narrows the chemical potentials' range or fixes them.", "The following capture's numbers are only for information, and aren't settled, since the carrier is loosely trapped, and in GaN such a one's emission came out 0.8 eV too low. At a charge of 0 the defect can capture an electron from the conduction-band bottom, which frees 4.14 eV. The atoms then move, by 1.4 amu^½ Å in mass-weighted distance, and give 0.96 eV to phonons, so the emission peaks at 3.18 eV. Of that relaxation, 0.35 eV is the correction for the cell's size, mostly for the ions' polarisation beyond it. The motion and its forces are only those within the cell. By the forces that set off that motion, the phonons' mean energy is 67 meV, and so the Huang–Rhys factor is 14. That makes the band 0.60 eV wide at half its height in the cold, and 0.64 eV at 300 K. The two states' parabolas cross 2.6 eV up, which is the classical barrier to capture without light. Any error in HSE06's gap passes into these energies.", "By this method a hole also traps itself in the perfect crystal, by 0.51 eV, so no more than the rest of its depth binds it to the defect.", "O₂ is taken as no richer than at 1000 K and 1 bar, and all else is at 0 K. With the Fermi level less than 3.14 eV below the conduction-band bottom its energy is below zero, so it would form until it had pushed the Fermi level back.", "Only the nearest neighbours are listed, so longer bonds may be left out. HSE06 often makes so wide a gap too narrow, by a few tenths of an eV or, in the widest, by over 2 eV, so levels may lie further from one edge or both than is given, and one just inside the true gap may be missed. The edges' error also passes into the formation energies of charged states, and of those with a shallow or localised carrier.", "The remaining notes are on the crystal's structure and ground state.", "Learned potentials relaxed some other structures of this formula and put them higher, and DFT didn't calculate them, so one may still be lower."]}, "run_times": {"this_property": ["Our DFT code, r²SCAN single point (6 atoms, 243 k-points): 3 s on 4 vCPUs (AMD EPYC 9R45).", "Our DFT code, HSE06 single point with band energies (6 atoms, 147 k-points, bands at 3 k-points): 15 s on 16 vCPUs (AMD EPYC).", "Our DFT code, r²SCAN single point with band energies (6 atoms, 400 k-points, bands at 4 k-points): 3 s on 4 vCPUs (AMD EPYC 9R45).", "Our DFT code, r²SCAN DFPT Γ-point phonons, permittivity and Born charges with their ground state (6 atoms, 243 k-points, further k-points of its own for the field's response): 12 s on 4 vCPUs (AMD EPYC 9R45).", "pydefect, finite-size charge corrections, 14 runs: 2 to 3 s each on 4 vCPUs (AMD EPYC), summing to 30 s.", "Its runs, timed or not, include those on the perfect crystal, and any on an element, but not those behind its hull of competing phases."]}}